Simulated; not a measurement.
{"material": "amorphous C₉₄H₆ at 3.468 g/cm³", "family": "covalent amorphous films", "design": {"base": "C", "second": "H", "second_percent": 6, "third": null, "third_percent": 0, "fourth": null, "fourth_percent": 0, "packing": 103}, "nominal_atomic_percent": {"C": 94.0, "H": 6.0}, "method": "One cell of this glass, which learned potentials quenched from the melt and DFT then relaxed. One cell's values scatter about the glass's. Springs hindered gas molecules from forming while it was hot, and where there is Si they also hinder any O from bonding to C or H. The density is an input. So fast a quench leaves far more dangling bonds than a real film has, and the composition may really crystallise or unmix. VASP then calculated the cells in r²SCAN+rVV10 at one k-point, without spin. A cell counts as relaxed if no force is over 0.15 eV/Å. A learned potential proposes how the ions follow a strain or a field, and directions in which it slides are pinned. That can leave one cell's modulus a fifth too high. The moduli are Voigt's averages, an upper bound. Neighbours are counted within 0.4 Å of the sum of their covalent radii but not across four-membered rings, and their means are over the atoms other than hydrogen. The mean bond length averages each kind of bond's median, and leaves out bonds to hydrogen. The formation energy is from the elements' crystals and molecules, whose runs had their own cutoff and k-meshes, with no correction. The electrons' responses are plain r²SCAN's. The spectrum is of independent electrons on a finer mesh, with the empty bands raised by HSE06's shift. The index is at 633 nm, from ε∞ in a finite field, with that spectrum's dispersion. A defect's absorption can pull a cell's index below √ε∞.", "check_against_measurements": {"summary": "Against measurements on deposited films, at their measured densities, this method's mean error, and its root-mean-square error in a change, were: Young's modulus 15% high and 31% (9 cases, and 4 with no value); index 31% high and 76% (10 cases, and 7 with no value); dielectric constant κ 4% low and 23% (13 cases, and 1 with no value). Over amorphous materials of all sorts, they were 1% high and 2% for 50 bond lengths, and 1% high and 13% for 53 coordination numbers. The index did no better than predicting no change. No formation energy or thermal conductivity was compared.", "properties": {"Young's modulus": {"bar": "missed, with an error in a change of 31%, against a bar of 22% and 143% for predicting no change", "least_change_taken_as_resolved": "37%"}, "dielectric constant κ": {"bar": "missed, with an error in a change of 23%, against a bar of 15% and 40% for predicting no change", "least_change_taken_as_resolved": "27%"}, "mean bond length": {"bar": "missed, with an error in a change of 2.7% among films, against a bar of 2% and 22% for predicting no change", "least_change_taken_as_resolved": "4%"}, "mean coordination number": {"bar": "missed, with an error in a change of 13% (15% among films), against a bar of 10% and 69% for predicting no change", "least_change_taken_as_resolved": "17%"}}, "failed": {"refractive index": "an error in a change of 76%, against a bar of 3.5% and 18% for predicting no change"}}, "atoms_in_the_cell": {"C": 96, "H": 6}, "density_g_per_cm3": 3.468, "youngs_modulus_gpa": 980.811, "mean_coordination": 3.896, "mean_bond_length_angstrom": 1.503, "formation_energy_ev_per_atom": 0.555, "pressure_gpa": 35.463, "bulk_modulus_gpa": 477.333, "shear_modulus_gpa": 423.663, "failures": [], "structure_from_the_learned_potential": {"cubic_cell_side_angstrom": 8.218, "positions_angstrom": {"C": [[6.609, 7.043, 5.088], [0.194, 6.976, 7.294], [7.126, 7.133, 1.576], [5.704, 0.898, 3.875], [0.811, 4.379, 3.015], [4.407, 5.259, 2.199], [4.261, 6.9, 0.252], [6.091, 4.323, 5.104], [5.568, 2.961, 2.917], [6.674, 2.346, 2.089], [4.165, 6.749, 5.615], [0.067, 4.896, 6.052], [0.311, 7.543, 3.517], [0.822, 3.099, 2.842], [1.809, 7.107, 0.961], [5.915, 0.145, 5.173], [2.014, 2.953, 0.387], [8.147, 2.546, 1.88], [4.346, 2.23, 2.446], [0.554, 1.581, 7.091], [4.662, 4.561, 4.465], [4.201, 3.462, 0.307], [6.048, 8.205, 1.651], [2.332, 7.99, 2.193], [1.875, 1.158, 1.975], [1.999, 7.798, 5.85], [3.219, 3.103, 3.027], [2.61, 0.126, 7.056], [1.628, 1.576, 4.424], [0.789, 5.551, 7.268], [4.578, 6.092, 4.385], [4.168, 2.277, 4.995], [0.496, 7.714, 6.011], [6.787, 6.945, 7.479], [7.966, 2.832, 4.907], [1.583, 0.807, 7.812], [4.019, 3.621, 7.06], [0.419, 5.694, 4.823], [6.066, 2.231, 6.466], [6.592, 0.89, 2.772], [6.625, 0.702, 0.493], [5.359, 4.417, 3.073], [6.428, 4.258, 7.66], [7.974, 5.237, 3.441], [3.1, 4.357, 2.181], [0.786, 7.866, 0.147], [3.94, 0.884, 7.015], [1.984, 2.245, 3.065], [2.955, 3.953, 0.83], [1.068, 5.903, 1.509], [3.943, 1.043, 0.386], [4.49, 8.197, 5.638], [2.63, 6.455, 5.812], [1.9, 5.188, 2.533], [7.981, 0.14, 1.009], [4.658, 2.188, 0.902], [6.553, 5.007, 3.789], [0.58, 3.278, 0.572], [4.526, 8.014, 1.205], [5.058, 4.51, 8.087], [8.121, 6.474, 2.505], [0.176, 1.493, 4.566], [4.977, 5.729, 0.755], [6.603, 0.855, 6.27], [2.393, 6.157, 3.51], [6.539, 6.225, 0.576], [3.693, 0.814, 4.622], [8.112, 7.05, 4.87], [1.991, 5.589, 4.803], [5.981, 6.357, 4.005], [6.432, 0.104, 7.478], [7.178, 4.93, 0.549], [2.941, 4.391, 6.584], [3.841, 6.399, 3.127], [3.495, 3.523, 4.471], [0.636, 3.661, 5.528], [6.497, 2.925, 5.182], [5.568, 2.302, 4.26], [8.142, 2.591, 7.695], [6.262, 6.303, 6.314], [6.707, 4.93, 6.305], [2.38, 1.523, 0.637], [2.831, 6.888, 8.075], [6.697, 2.822, 7.66], [3.812, 7.833, 2.466], [6.166, 2.09, 0.7], [7.995, 0.689, 3.267], [2.303, 0.297, 4.583], [2.362, 5.745, 7.084], [4.484, 2.3, 6.434], [1.81, 7.546, 3.479], [0.389, 1.108, 1.958], [2.3, 4.146, 5.271], [8.128, 0.865, 5.99], [0.429, 4.901, 0.43], [4.314, 0.77, 3.293]], "H": [[6.895, 4.437, 1.467], [2.063, 3.058, 7.516], [1.961, 2.146, 5.27], [6.0, 6.918, 3.106], [4.757, 7.137, 7.551], [2.741, 4.86, 0.322]]}}, "structure_relaxed_by_dft": {"cubic_cell_side_angstrom": 8.218, "positions_angstrom": {"C": [[6.607, 7.043, 5.085], [0.191, 6.976, 7.293], [7.131, 7.129, 1.569], [5.705, 0.889, 3.882], [0.812, 4.377, 2.999], [4.406, 5.257, 2.191], [4.259, 6.897, 0.255], [6.092, 4.322, 5.098], [5.574, 2.957, 2.925], [6.675, 2.343, 2.093], [4.169, 6.751, 5.62], [0.062, 4.912, 6.059], [0.311, 7.542, 3.519], [0.846, 3.104, 2.806], [1.81, 7.108, 0.957], [5.918, 0.146, 5.176], [2.023, 2.938, 0.389], [8.148, 2.541, 1.877], [4.354, 2.228, 2.46], [0.56, 1.586, 7.09], [4.657, 4.555, 4.459], [4.205, 3.44, 0.322], [6.045, 8.204, 1.644], [2.333, 7.988, 2.19], [1.881, 1.152, 1.974], [1.99, 7.804, 5.842], [3.225, 3.105, 3.028], [2.608, 0.12, 7.056], [1.627, 1.591, 4.413], [0.775, 5.557, 7.272], [4.582, 6.091, 4.381], [4.167, 2.281, 5.003], [0.49, 7.714, 6.007], [6.774, 6.937, 7.482], [7.955, 2.841, 4.926], [1.585, 0.804, 7.809], [4.057, 3.661, 7.082], [0.418, 5.693, 4.829], [6.063, 2.231, 6.47], [6.588, 0.887, 2.767], [6.626, 0.705, 0.495], [5.353, 4.414, 3.077], [6.431, 4.259, 7.657], [7.969, 5.232, 3.424], [3.104, 4.358, 2.183], [0.786, 7.864, 0.145], [3.952, 0.876, 7.019], [1.999, 2.247, 3.042], [2.963, 3.942, 0.837], [1.072, 5.905, 1.513], [3.942, 1.034, 0.387], [4.497, 8.208, 5.668], [2.628, 6.466, 5.808], [1.907, 5.192, 2.539], [7.972, 0.131, 1.002], [4.66, 2.18, 0.914], [6.55, 5.006, 3.787], [0.584, 3.271, 0.578], [4.524, 8.014, 1.206], [5.041, 4.494, 8.048], [8.122, 6.469, 2.509], [0.174, 1.509, 4.55], [4.965, 5.72, 0.748], [6.615, 0.858, 6.27], [2.401, 6.166, 3.507], [6.527, 6.215, 0.578], [3.69, 0.825, 4.632], [8.107, 7.047, 4.865], [1.991, 5.591, 4.8], [5.983, 6.352, 4.001], [6.413, 0.097, 7.476], [7.177, 4.92, 0.548], [2.924, 4.412, 6.597], [3.849, 6.406, 3.125], [3.49, 3.518, 4.48], [0.624, 3.661, 5.532], [6.49, 2.922, 5.195], [5.572, 2.299, 4.264], [8.145, 2.589, 7.697], [6.25, 6.302, 6.304], [6.709, 4.927, 6.304], [2.386, 1.508, 0.637], [2.832, 6.894, 8.059], [6.696, 2.823, 7.664], [3.816, 7.834, 2.47], [6.169, 2.094, 0.698], [7.994, 0.689, 3.265], [2.298, 0.308, 4.581], [2.364, 5.756, 7.07], [4.49, 2.311, 6.444], [1.813, 7.551, 3.478], [0.386, 1.102, 1.961], [2.282, 4.143, 5.283], [8.125, 0.872, 5.999], [0.43, 4.897, 0.432], [4.318, 0.775, 3.299]], "H": [[6.906, 4.419, 1.47], [2.09, 3.063, 7.524], [1.963, 2.167, 5.253], [6.003, 6.924, 3.107], [4.754, 7.151, 7.558], [2.738, 4.843, 0.33]]}}, "run_times": ["melt and quenches on learned NEPs in LAMMPS, and an anneal on PET-MAD-S 1.6, 6 runs (102 to 103 atoms): 6,676 to 6,849 s each on 4 vCPUs (AMD EPYC).", "r²SCAN+rVV10 relaxation in VASP, 6 runs (102 to 103 atoms): 211 to 1,366 s each on 16 vCPUs (AMD EPYC).", "r²SCAN response to a field in VASP, 3 runs (102 to 103 atoms): 520 to 648 s each on 16 vCPUs (AMD EPYC).", "r²SCAN+rVV10 force constants in VASP, with no result: 326 s on 16 vCPUs (AMD EPYC).", "r²SCAN+rVV10 elastic constants in VASP, 6 runs (102 to 103 atoms): 492 to 1,819 s each on 16 vCPUs (AMD EPYC).", "HSE06 levels in VASP, 4 runs (102 to 103 atoms): 54 to 371 s each on 16 vCPUs (AMD EPYC, Intel Xeon).", "r²SCAN optical spectrum in VASP, 4 runs (102 to 103 atoms): 167 to 270 s each on 16 vCPUs (AMD EPYC, Intel Xeon).", "r²SCAN+rVV10 force constants in VASP, 2 runs (102 to 103 atoms): 389 to 464 s each on 16 vCPUs (AMD EPYC, Intel Xeon).", "r²SCAN response to a field in VASP, with no result: 39 s on 16 vCPUs (AMD EPYC)."]}